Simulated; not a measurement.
{"formula": "SrFe(TeO3)2", "space_group": "C2/c", "property": "magnetic ordering temperature, exchange couplings and magnons", "method": {"name": "r²SCAN+U (U = 2.5 eV on Fe) fit to collinear orders' energies, with a classical Monte Carlo", "program": "The DFT code and UppASD 6.0.2", "known_error": "On oxides and fluorides with a U it was mostly too low, and came within a quarter of the measured ordering temperature for 7 of 9 in our first test but only 1 of 11 in a second, where it gave 0.1 to 2 times the measured one, and it was far too high for a ferromagnetic iodide."}, "notes": ["These values belong to the calculated collinear order, which may well not be the real one, and another order would have others.", "The couplings are from the energies of collinear orders, with the relaxed crystal held. 16 runs were made, in cells of up to 40 atoms. The k-meshes have 12 to 27 points.", "The model leaves out anisotropy, which can hold a collinear order against a small gain.", "The Curie–Weiss temperature is much rougher than an ordering temperature, and can have the wrong sign where couplings compete.", "A coupling's neighbours are the number of such pairs that an atom of its first site has, on average.", "With the same couplings, quantum spins S would have mean-field and Curie–Weiss temperatures (S + 1)/S times as large as these classical ones.", "With a U the couplings and magnons may still be too strong. Classical spins order too low, which can hide that in the temperature.", "The values leave out spin–orbit coupling.", "The remaining notes are on the crystal's structure and ground state.", "In our tests on oxides, the gap in r²SCAN with a U missed measured ones by 0.5 eV on average, and was about as often too wide as too narrow.", "r²SCAN+U can choose the wrong magnetic order, or give one to a crystal that really has none."], "caution": "Some of these results are doubtful; see the notes after them.", "values": {"neel_temperature_K": null, "mean_field_temperature_K": null, "curie_weiss_temperature_K": -25, "model_keeps_the_order": false, "magnon_bandwidth_meV": null, "mean_spins_with_what_they_induce_μB": {"Fe": 4.0}, "chief_couplings": [{"pair": "Fe–Fe", "distance_Å": 4.0, "neighbours": 2, "spins": "opposed", "J_meV": -3.19}, {"pair": "Fe–Fe", "distance_Å": 6.86, "neighbours": 2, "spins": "opposed", "J_meV": -0.01}, {"pair": "Fe–Fe", "distance_Å": 7.58, "neighbours": 2, "spins": "parallel", "J_meV": -0.02}, {"pair": "Fe–Fe", "distance_Å": 7.9, "neighbours": 4, "spins": "parallel", "J_meV": -0.02}, {"pair": "Fe–Fe", "distance_Å": 8.13, "neighbours": 2, "spins": "opposed", "J_meV": -0.03}]}, "structure": {"cell": {"a": 9.093, "b": 12.911, "c": 7.581, "beta": 124.59}, "sites": [["Sr", "4e", 0, 0.0547, 0.25], ["Fe", "4e", 0, 0.7786, 0.25], ["Te", "8f", 0.15, 0.4046, 0.1626], ["O", "8f", 0.0908, 0.1102, 0.6291], ["O", "8f", 0.1548, 0.3346, 0.955], ["O", "8f", 0.1729, 0.4608, 0.587]], "relaxed_in": "r²SCAN+U (U = 2.5 eV on Fe)", "starting_structure": "a calculated one from the Alexandria database"}, "ground_state": {"method": "r²SCAN+U", "program": "dft", "energy_above_hull_meV_per_atom": 172, "magnetic_order": "antiferromagnetic"}, "notes_on_the_results": {"notes": ["They are fitted to E = −Σ J e·e over pairs of unit vectors, so a positive J favours parallel spins. There are 7 couplings, out to 8.1 Å, which take in those of longer bonds. Of the couplings, 2 are too small to tell from none, and taken as none. The fit misses the energies by 0.01 meV per spin, where those energies span 6.5 meV per spin.", "All of one atom's couplings add up to: Fe +6.33 meV. In such a sum each counts as positive where it favours this order. In the model, parallel spins lie 6.4 meV per spin above this order, with the structure held.", "Cooled in UppASD, the model ends in a spiral or canted state, 0.04 meV per spin below this order. That gain is 1.4% of the cooled state's energy. In that state the Fe–Fe pairs at 7.58 Å that are parallel in this order have a mean cosine of −1.00, and the Fe–Fe pairs at 7.90 Å that are parallel in this order have a mean cosine of 0.00.", "In a classical Monte Carlo (UppASD) the cooled state orders at 2.1 K, against 25 K in mean field. Since that state isn't the collinear order that was calculated, neither of its temperatures is given as a value. In one direction its order has next to no stiffness, since its layers or chains are hardly coupled or since couplings cancel, and a lone layer or chain of such spins never quite orders. So the Monte Carlo's figure is only an estimate: the temperature at which the order spreads across the finite sample that was simulated, or across one of its layers. Whether and where the real crystal orders would depend on its anisotropy and on quantum fluctuations, which are left out.", "The remaining notes are on the crystal's structure and ground state.", "The crystal's relaxation moved far from the starting structure."]}, "run_times": {"this_property": ["r²SCAN+U single point, 2 runs (20 atoms, 3×3×3 k-mesh, spin-polarised): 30 s each on 4 vCPUs (AMD EPYC).", "r²SCAN+U single point, 14 runs (40 atoms, spin-polarised): from 15 s (12 k-points) to 36 s (18 k-points) on 16 vCPUs (AMD EPYC), summing to 5.2 min.", "UppASD, classical Heisenberg Monte Carlo temperature scan with the model's ground state (2 spins and 12 couplings per cell, supercells of some thousands of spins): 21 s on 16 vCPUs (AMD EPYC).", "Together these used 92 vCPU-minutes."]}}